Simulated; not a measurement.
{"formula": "TlCdCrF6", "space_group": "Imma", "property": "band gap", "method": {"name": "HSE06, without phonons or spin–orbit coupling, but for the values that name the coupling", "program": "dft", "known_error": "In our tests on 44 magnetic insulators of 3d metals, HSE06 missed the measured gap, mostly an edge of absorption, by 0.7 eV on average, and was usually too wide."}, "notes": ["Excitations within a partly filled d shell can absorb light far below this gap.", "That is with the moments along c, and is only an estimate, since a magnet's band edges may be other states in the two methods.", "Coordinates of k are in the reciprocal axes of the conventional cell.", "The remaining notes are on the crystal's structure and ground state.", "r²SCAN+U can choose the wrong magnetic order, or give one to a crystal that really has none."], "structure": {"cell": {"a": 7.352, "b": 7.453, "c": 10.123}, "sites": [["Tl", "4e", 0, 0.25, 0.5993], ["Cd", "4a", 0, 0, 0], ["Cr", "4c", 0.25, 0.25, 0.25], ["F", "4e", 0, 0.25, 0.2033], ["F", "4e", 0, 0.25, 0.8942], ["F", "16j", 0.2299, 0.0704, 0.3821]], "relaxed_in": "r²SCAN+U (U = 1 eV on Cr)", "starting_structure": "a calculated one from the Alexandria database"}, "values": {"band_gap_eV": 5.1, "gap_type": "indirect", "least_direct_gap_eV": 5.18, "least_direct_gap_at": "zone-boundary point k = (0.5, 0, 0.5)", "band_gap_with_spin_orbit_eV": 5.08, "sizes_of_the_largest_moments_within_atomic_spheres_μB": {"Cr": 2.41}}, "ground_state": {"method": "r²SCAN+U", "program": "dft", "energy_above_hull_meV_per_atom": 29, "band_gap_eV": 3.53, "band_gap_with_spin_orbit_eV": 3.51, "magnetic_order": "antiferromagnetic"}, "notes_on_the_results": {"notes": ["The gap with spin–orbit coupling is HSE06's, less the 0.02 eV that the coupling takes from the gap in r²SCAN+U on this structure."]}, "run_times": {"this_property": ["HSE06 single point with band energies (18 atoms, 3×3×3 k-mesh, bands at 5 k-points, spin-polarised): 61 s on 16 vCPUs (Intel Xeon)."]}}